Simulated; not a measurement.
{"material": "HfO2 with Si on 12.5% of the cation sites, with the dopants in quasi-random arrangement 3, stress-free", "wanted": "its permittivity, stiffness and piezoelectric constants", "series": ["HfO2 with 4 Si on cation sites, in a cell of 32 formula units, stress-free: the dopants' arrangement changes", "HfO2 with n Si on cation sites, in a cell of 32 formula units, with the dopants in quasi-random arrangement 3, stress-free: the number n changes", "HfO2 with 4 X on cation sites, in a cell of 32 formula units, with the dopants in quasi-random arrangement 3, stress-free: the element X changes"], "method": "Plane-wave PAW DFT in our DFT code, at 0 K, in a neutral periodic cell of 32 formula units, Hf28Si4O64, with a smooth cutoff centred at 570 eV (510 in HSE06). Structures were searched with the learned potential PET-MAD, and relaxed on the forces of r²SCAN+rVV10. The cations are in one fixed quasi-random arrangement. The search for the tetragonal phase leans against forms in which Hf and Zr lose their eighth bond, so such a form can lie lower. The cell's edges are relaxed and its angles held, but for the monoclinic one. Values in r²SCAN, PBEsol, LDA and HSE06 are each relaxed again in that functional, on its own lattice. Gaps are between the last filled and the first empty level on four k-points that include Γ, after a search for lower electronic states. Optical permittivities and Born charges are by perturbation theory, on k-points that our DFT code refines. The ions' harmonic response, the stiffness and the Berry phases are by finite differences on the k-point (¼, ¼, ¼), and in HSE06 on those four points.", "definitions": "Permittivities are relative and at fixed strain, stiffnesses are at fixed field, and piezoelectric constants are the proper ones. All are those of one domain, with no part from moving walls, hopping defects or a change of phase. Axes 1, 2 and 3 are x, y and z, which lie along or near each cell's a, b and c. In the polar phase a is the long axis, and c points along the polarisation as counted from the fluorite structure. The tetragonal phase has a cell like the fluorite's, and its fourfold axis is that of its largest shift, which is usually a. d33f is along c, with the plane across it clamped. A mean is a third of the trace. The effective polar frequency is that at which one vibration with all the Born charges' strength would give the ions' part of the permittivity. The shifts are means along axis 3, for a field or a strain along it, and linearity is tested only there. Coordinations are Hoppe's effective ones.", "known_errors": ["Mean errors of r²SCAN+rVV10 against measurements at room temperature, with marks that were set beforehand: monoclinic and polar fluorites' static permittivity, 17% on 4 values (mark 25%); bulk yttria-stabilised zirconia's static permittivity, 21% on 4 values (mark 20%) and 44% on 1 change with doping, which misses; doped tetragonal and cubic films' static permittivity, 41% on 6 values (mark 25%), which misses; yttria-stabilised zirconia's optical permittivity, 9% on 1 value (mark 10%).", "For HfO2 and its alloys alone, the sizes were off by these amounts: static permittivity −31 to +145% (8 values).", "For ZrO2 and its alloys alone, the sizes were off by these amounts: static permittivity −11 to +27% (6 values); optical permittivity +9% (1 value).", "Laboratories differ by up to about half on these permittivities. Stiffnesses, piezoelectric constants, strained films and uncompensated vacancies weren't checked against measurements.", "Against denser k-meshes, in one or two doped cells, the semilocal permittivities, stiffnesses and e33 moved by 0.2% at most, and the shears' e by under 2%, but the one k-point splits tetragonal HfO2's two equal principal values by up to 6%.", "In 16 polar cells VASP, along our DFT code's patterns of shifts, differed on average by 2.9% in the ions' part of ε33, 3.7% in e33 and 0.6% in C33.", "In 3 doped hafnias, the standard deviation between two or three quasi-random arrangements was 0 to 2% in the monoclinic phase's mean static permittivity, 1 to 5% in the polar one's, 18 to 39% in the tetragonal one's and 7 to 43% in e33.", "In 5 doped zirconias, the standard deviation between two or three quasi-random arrangements was 0 to 1% in the monoclinic phase's mean static permittivity, 1 to 10% in the polar one's, 2 to 7% in the tetragonal one's and 3 to 32% in e33."], "doubts": ["Some of these results are doubtful; see the notes after them."], "phases": {"polar orthorhombic (Pca2₁)": {"not_found": "It relaxed to a structure nearer to the tetragonal phase. It ended 0.42 Å rms from the pure tetragonal phase, with 8 atoms over 0.7 Å from its sites, and 20% of the way to the Pbcn phase."}, "tetragonal (P4₂/nmc)": {"mean_static_permittivity": {"r²SCAN+rVV10": 27.5, "r²SCAN": 26.8, "PBEsol": 28.6, "LDA": 30.5, "HSE06": 25.4}, "static_permittivity's_principal_values": {"r²SCAN+rVV10": [18.5, 29.9, 34.0], "r²SCAN": [18.7, 29.4, 32.4], "PBEsol": [19.6, 31.8, 34.3], "LDA": [19.1, 32.6, 39.9], "HSE06": [18.7, 27.3, 30.3]}, "mean_optical_permittivity": {"r²SCAN+rVV10": 4.55, "r²SCAN": 4.52, "PBEsol": 4.94, "LDA": 4.96, "HSE06": 4.26}, "Hill_bulk_and_shear_moduli_GPa": {"r²SCAN+rVV10": [198, 65]}, "gap_eV": {"r²SCAN+rVV10": 4.64, "r²SCAN": 4.66, "PBEsol": 4.04, "LDA": 4.01, "HSE06": 5.81}, "lattice_constants_A": {"r²SCAN+rVV10": [5.194, 5.045, 4.983], "r²SCAN": [5.219, 5.06, 4.994], "PBEsol": [5.192, 5.048, 4.985], "LDA": [5.132, 5.003, 4.945], "HSE06": [5.217, 5.062, 4.995]}, "share_of_Hf_and_Zr_with_eight_bonds_of_those_that_vacancies_allow": {"r²SCAN+rVV10": 0.5, "r²SCAN": 0.46, "PBEsol": 0.46, "LDA": 0.57, "HSE06": 0.46}, "what_explains_them_in_r²SCAN+rVV10": {"volume_per_cation_site_A3": 32.65, "density_g_per_cm3": 9.749, "by_element": {"Si": {"coordination": 4.2, "bond_A": 1.686, "bader_charge_e": 3.31, "mean_born_charge_e": 3.88, "shift_against_O_pm_per_MV_per_cm": 0.5}, "Hf": {"coordination": 6.4, "bond_A": 2.119, "bader_charge_e": 2.74, "mean_born_charge_e": 5.18, "shift_against_O_pm_per_MV_per_cm": 1.14}, "O": {"coordination": 2.7, "bond_A": 2.009, "bader_charge_e": -1.4, "mean_born_charge_e": -2.51}}, "largest_shear_stress_that_the_held_shape_leaves_GPa": 2.1, "anions'_mean_tetragonal_shift_along_a_b_c_A": [0.34, 0.04, 0.03], "effective_polar_frequency_per_cm": 262, "ions'_part_of_the_permittivity_33": {"linear": 26.1, "between fields of ±1 MV/cm": 26.2}}}, "monoclinic (P2₁/c)": {"mean_static_permittivity": {"r²SCAN+rVV10": 19.3, "r²SCAN": 17.9, "PBEsol": 18.5, "LDA": 18.3, "HSE06": 17.4}, "static_permittivity's_principal_values": {"r²SCAN+rVV10": [15.7, 19.9, 22.3], "r²SCAN": [14.8, 18.4, 20.5], "PBEsol": [15.8, 19.1, 20.7], "LDA": [15.2, 18.8, 20.8], "HSE06": [14.5, 17.9, 19.7]}, "mean_optical_permittivity": {"r²SCAN+rVV10": 4.43, "r²SCAN": 4.39, "PBEsol": 4.8, "LDA": 4.83, "HSE06": 4.14}, "Hill_bulk_and_shear_moduli_GPa": {"r²SCAN+rVV10": [183, 79]}, "gap_eV": {"r²SCAN+rVV10": 4.64, "r²SCAN": 4.68, "PBEsol": 3.95, "LDA": 3.86, "HSE06": 5.8}, "lattice_constants_A": {"r²SCAN+rVV10": [5.347, 5.051, 5.031], "r²SCAN": [5.371, 5.069, 5.053], "PBEsol": [5.335, 5.054, 5.049], "LDA": [5.279, 5.009, 5.008], "HSE06": [5.371, 5.078, 5.057]}, "what_explains_them_in_r²SCAN+rVV10": {"angles_deg": [90.0, 90.0, 98.5], "volume_per_cation_site_A3": 33.6, "density_g_per_cm3": 9.474, "by_element": {"Si": {"coordination": 4.7, "bond_A": 1.75, "bader_charge_e": 3.3, "mean_born_charge_e": 4.12, "shift_against_O_pm_per_MV_per_cm": 1.91}, "Hf": {"coordination": 6.3, "bond_A": 2.103, "bader_charge_e": 2.72, "mean_born_charge_e": 5.1, "shift_against_O_pm_per_MV_per_cm": 0.62}, "O": {"coordination": 2.8, "bond_A": 2.023, "bader_charge_e": -1.4, "mean_born_charge_e": -2.49}}, "largest_shear_stress_that_the_held_shape_leaves_GPa": 0.7, "effective_polar_frequency_per_cm": 324, "ions'_part_of_the_permittivity_33": {"linear": 15.9, "between fields of ±1 MV/cm": 18.4}}}}, "changes": {"from": "HfO2 with Si on 12.5% of the cation sites, stress-free", "the tetragonal phase's mean static permittivity": {"methods_agree_on_the_sign": "yes", "note": "In at least one method the other case's tetragonal cell is far from its pure phase and is stable only as it's held."}, "the monoclinic phase's mean static permittivity": {"r²SCAN+rVV10": -0.2, "r²SCAN": -2.0, "PBEsol": -0.7, "LDA": 0.4, "HSE06": -2.0, "methods_agree_on_the_sign": "no", "note": "In at least one method the other case's monoclinic cell is far from its pure phase."}}, "r²SCAN+rVV10_structure_of_the_tetragonal_phase": {"cell_A": [[10.389, 0.0, 0.0], [0.0, 10.091, 0.0], [0.0, 0.0, 9.966]], "fractional_positions": {"Si": "0.0029 0.9878 0.0069; 0.2350 0.2271 0.5160; 0.2308 0.5260 0.2298; 0.7426 0.0181 0.7525", "Hf": "0.9794 0.0074 0.5203; 0.0082 0.2396 0.2648; 0.0007 0.2336 0.7719; 0.0032 0.4798 0.0022; 0.9886 0.5004 0.5115; 0.9959 0.7493 0.2555; 0.0092 0.7490 0.7690; 0.2357 0.9990 0.2641; 0.2472 0.9881 0.7505; 0.2705 0.2714 0.0328; 0.2332 0.4853 0.7486; 0.2737 0.7624 0.0016; 0.2550 0.7155 0.4776; 0.4903 0.0146 0.9951; 0.4905 0.9919 0.4998; 0.5285 0.2618 0.2542; 0.4771 0.2461 0.7466; 0.5047 0.5177 0.9907; 0.5067 0.4883 0.4765; 0.5197 0.7581 0.2454; 0.4776 0.7319 0.7266; 0.7612 0.0000 0.2417; 0.7368 0.2624 0.9833; 0.7408 0.2503 0.5110; 0.7749 0.4998 0.2414; 0.7541 0.5248 0.7538; 0.7449 0.7756 0.9887; 0.7427 0.7582 0.5050", "O": "0.1641 0.1563 0.1509; 0.0709 0.0687 0.3569; 0.1509 0.1357 0.6292; 0.0744 0.0770 0.8875; 0.1219 0.4048 0.1630; 0.1370 0.3081 0.4205; 0.0670 0.3971 0.6659; 0.1388 0.3441 0.8984; 0.1761 0.6492 0.1343; 0.1219 0.5750 0.3623; 0.1386 0.6315 0.6196; 0.0999 0.5944 0.8704; 0.0925 0.8973 0.1116; 0.1517 0.8343 0.3580; 0.0809 0.8930 0.6397; 0.1679 0.8381 0.8569; 0.4117 0.1572 0.1355; 0.3143 0.1120 0.4256; 0.4104 0.0806 0.6605; 0.3267 0.1259 0.8920; 0.3457 0.4430 0.1259; 0.4094 0.3579 0.3717; 0.3121 0.3251 0.6245; 0.3896 0.3834 0.8725; 0.4355 0.6789 0.0860; 0.3514 0.6062 0.3293; 0.3831 0.5881 0.6037; 0.3487 0.6253 0.8579; 0.3439 0.9155 0.1110; 0.3970 0.8714 0.3633; 0.3318 0.8455 0.6170; 0.4121 0.8796 0.8630; 0.6673 0.1391 0.1351; 0.5885 0.1344 0.3978; 0.6563 0.1098 0.6488; 0.5745 0.1694 0.9017; 0.6090 0.3875 0.1139; 0.6630 0.3829 0.3681; 0.5738 0.3471 0.6053; 0.6427 0.4059 0.8661; 0.6719 0.6332 0.1220; 0.6070 0.6358 0.3769; 0.6336 0.6130 0.6234; 0.6055 0.6618 0.8721; 0.6055 0.8901 0.1118; 0.6497 0.8855 0.3672; 0.5834 0.8514 0.6058; 0.6674 0.9290 0.8660; 0.9163 0.0855 0.1046; 0.8398 0.1398 0.3627; 0.9067 0.1724 0.6043; 0.8238 0.1306 0.8414; 0.8657 0.3510 0.1213; 0.9111 0.3865 0.3658; 0.8206 0.4122 0.6035; 0.8884 0.3728 0.8706; 0.9290 0.5977 0.1406; 0.8581 0.6313 0.3785; 0.8893 0.6552 0.6289; 0.8579 0.6363 0.8865; 0.8432 0.8375 0.1574; 0.8949 0.8706 0.4021; 0.8250 0.9171 0.6533; 0.9211 0.8763 0.9171"}}, "notes_on_the_results": {"doubts": ["In every method the tetragonal cell has distorted with the cell's own period, and only 46 to 57% of the Hf and Zr that could have eight bonds keep them. That can halve its permittivity.", "In r²SCAN and HSE06 the monoclinic cell lies 27 to 28% of the way from the pure phase to the tetragonal phase, so its permittivity can be far from an undistorted one's.", "Of two searches for the stress-free monoclinic phase, before any neutral vacancy was added, the less distorted cell was kept, which lay 24% of the way to another phase or variant. The other, at 29%, was 5 meV per formula unit lower in r²SCAN+rVV10."]}, "run_times": ["one phase's search with PET-MAD, and its r²SCAN+rVV10 relaxations in our DFT code, 3 runs (96 atoms): 661 to 937 s each on 4 vCPUs (AMD EPYC).", "one phase's search with PET-MAD, and its r²SCAN+rVV10 relaxations in our DFT code, 3 runs (96 atoms): 753 to 1,578 s each on 8 vCPUs (AMD EPYC).", "r²SCAN+rVV10 relaxations and responses to fields and strains, for 2 phases, in our DFT code (96 atoms): 2,382 s on 16 vCPUs (AMD EPYC).", "the phases relaxed again in r²SCAN, in our DFT code, with steps from PET-MAD (96 atoms): 199 s on 8 vCPUs (AMD EPYC).", "r²SCAN relaxations and responses to fields and strains, for 2 phases, in our DFT code (96 atoms): 964 s on 16 vCPUs (AMD EPYC).", "the phases relaxed again in PBEsol, in our DFT code, with steps from PET-MAD (96 atoms): 102 s on 8 vCPUs (AMD EPYC).", "PBEsol relaxations and responses to fields and strains, for 2 phases, in our DFT code (96 atoms): 870 s on 16 vCPUs (AMD EPYC).", "the phases relaxed again in LDA, in our DFT code, with steps from PET-MAD (96 atoms): 240 s on 8 vCPUs (AMD EPYC).", "LDA relaxations and responses to fields and strains, for 2 phases, in our DFT code (96 atoms): 621 s on 16 vCPUs (AMD EPYC).", "HSE06 relaxations and responses to fields and strains, for 2 phases, in our DFT code (96 atoms): 216 s on one H200."]}